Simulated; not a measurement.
{"formula": "C4H9NOS2", "space_group": "P-1", "property": "orbital make-up of the electronic states", "method": {"name": "r²SCAN+rVV10, with Löwdin's projections of the states", "program": "our DFT code", "known_error": "In our tests on 61 crystals, our DFT code and VASP agreed within 0.05 eV on a centre and 1 point on a share nine times in ten, but another choice of orbitals often changes a share by 10 to 60% of itself, and typically moves a centre by 0.1 eV, or by 0.3 for an early metal's d and 0.7 for a metal's p."}, "notes": ["Our DFT code projects the states on free atoms' orbitals, made orthogonal by Löwdin's method, and our own script averages over energy, so counts and shares are approximate.", "A shell's centre is the mean energy of the middle 80% of its filled states, over all its element's atoms, and its marks are the means around their 10% and 90% points. Its count includes its share of the bonds, so a formally empty shell has one too.", "What a shell has below the lowest energy that is counted, as in the 2s bands of N, O and F, is left out, so its count can be short.", "Energies are from the valence-band top, and states are counted down to −12 eV. A shell may have gaps between its marks, so its centre is a mean and needn't be a level. Weight in a distant band can pull a mark far out, and the centre too.", "The shares of the highest filled and the lowest empty state are means over any states that are degenerate with them. Those within 0.3 eV can differ, since a flatter band nearby can outweigh that state.", "The rest of the states lies in shells that aren't named, such as most elements' outer s, or in no orbital, as between the atoms.", "The remaining notes are on the crystal's structure and ground state.", "In a crystal of molecules, the gap in r²SCAN+rVV10 was typically 35 to 45% narrower than by G₀W₀ in our tests."], "values": {"filled_shells": {"C 2p": {"electrons_per_atom": 2.9, "centre_eV": -5.43, "lower_mark_eV": -8.4, "upper_mark_eV": -2.8}, "H 1s": {"electrons_per_atom": 0.6, "centre_eV": -5.59, "lower_mark_eV": -9.3, "upper_mark_eV": -2.2}, "O 2p": {"electrons_per_atom": 4.5, "centre_eV": -4.03, "lower_mark_eV": -8.2, "upper_mark_eV": -1.3}, "N 2p": {"electrons_per_atom": 3.0, "centre_eV": -4.65, "lower_mark_eV": -8.4, "upper_mark_eV": -0.3}, "S 3p": {"electrons_per_atom": 4.0, "centre_eV": -2.15, "lower_mark_eV": -6.1, "upper_mark_eV": -0.2}}, "shares_within_0.3_eV_of_the_valence_band_top_percent": {"S 3p": 60, "N 2p": 19, "O 2p": 9, "C 2p": 5, "H 1s": 4, "the rest": 3}, "shares_within_0.3_eV_of_the_conduction_band_bottom_percent": {"S 3p": 29, "C 2p": 19, "H 1s": 12, "N 2p": 2, "O 2p": 1, "the rest": 37}, "shares_of_the_highest_filled_state_percent": {"S 3p": 54, "N 2p": 25, "O 2p": 10, "C 2p": 5, "H 1s": 4, "the rest": 2}, "shares_of_the_lowest_empty_state_percent": {"S 3p": 26, "C 2p": 18, "H 1s": 16, "N 2p": 2, "O 2p": 1, "the rest": 38}}, "structure": {"cell": {"a": 6.489, "b": 6.746, "c": 8.058, "alpha": 110.41, "beta": 94.05, "gamma": 94}, "sites": [["C", "2i", 0.0537, 0.4159, 0.2233], ["C", "2i", 0.1938, 0.2183, 0.4537], ["C", "2i", 0.2253, 0.3781, 0.1007], ["C", "2i", 0.4181, 0.0835, 0.2125], ["H", "2i", 0.0868, 0.5563, 0.845], ["H", "2i", 0.0983, 0.5563, 0.3423], ["H", "2i", 0.1366, 0.1699, 0.5592], ["H", "2i", 0.1797, 0.2429, 0.9773], ["H", "2i", 0.2556, 0.3853, 0.5094], ["H", "2i", 0.2595, 0.5208, 0.0684], ["H", "2i", 0.2922, 0.9949, 0.1097], ["H", "2i", 0.4067, 0.8479, 0.4477], ["H", "2i", 0.4431, 0.9999, 0.8127], ["O", "2i", 0.3008, 0.8741, 0.3648], ["N", "2i", 0.3635, 0.0922, 0.388], ["S", "2i", 0.0293, 0.8013, 0.7047], ["S", "2i", 0.4744, 0.342, 0.198]], "relaxed_in": "r²SCAN+rVV10", "starting_structure": "a measured one from the Crystallography Open Database"}, "ground_state": {"method": "r²SCAN+rVV10", "program": "our DFT code", "energy_above_hull_meV_per_atom": 254, "magnetic_order": "none"}, "notes_on_the_results": {"notes": ["The remaining notes are on the crystal's structure and ground state.", "Its volume ends 6% smaller than in the measured structure from which it began. The calculation leaves out thermal and zero-point expansion.", "The crystal's relaxation began in space group P1 with 34 atoms in the primitive cell, and ended within 0.03 Å of the higher symmetry of space group P-1."]}, "run_times": {"this_property": ["Our DFT code, r²SCAN+rVV10 single point with density of states (34 atoms, 4×4×4 k-mesh, 648-point k-mesh for the density of states): 1.9 min on 16 vCPUs (AMD EPYC)."]}}